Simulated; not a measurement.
{"formula": "C7H6AgF3N4O3S", "space_group": "P2_1", "property": "effective masses", "method": {"name": "r²SCAN+rVV10 without spin–orbit coupling or phonons, as the bare bands' conductivity masses, averaged over each edge's carriers at 300 K", "program": "The DFT code and BoltzTraP2 26.3.1", "known_error": "We have no test on bands as narrow as its holes', whose masses depend strongly on the functional, and whose real carriers often hop as small polarons, while in our tests the electrons' masses of 12 semiconductors were 8% off HSE06's."}, "notes": ["A carrier's mass is the harmonic mean over directions.", "The distance to the next band is the least at one k-point, among the states within 0.1 eV of the edge.", "Values are capped at 50 mₑ. A heavier mass is only rough, and the interpolation's noise can make it far too light.", "Coordinates of k are in the reciprocal axes of the conventional cell.", "The remaining notes are on the crystal's structure and ground state.", "r²SCAN+rVV10 puts Cu's and Ag's filled d levels too high, so such a compound's gap is typically 0.6 to 1.1 eV too narrow, and can close."], "caution": "The crystal's structure or ground state is in some doubt; see the notes after the results.", "structure": {"cell": {"a": 8.517, "b": 6.419, "c": 9.996, "beta": 90.56}, "sites": [["Ag", "2a", -0.0119, -0.0185, 0.2642], ["C", "2a", 0.0569, 0.4678, 0.1666], ["C", "2a", 0.0773, 0.4719, 0.4232], ["C", "2a", 0.0051, 0.9586, 0.6993], ["C", "2a", 0.0274, 0.964, 0.9549], ["C", "2a", 0.2123, 0.492, 0.1292], ["C", "2a", 0.162, -0.052, 0.6628], ["C", "2a", 0.4672, 0.3191, 0.7107], ["O", "2a", 0.2904, -0.0235, 0.1681], ["O", "2a", 0.4599, 0.669, 0.8397], ["O", "2a", 0.391, 0.1542, 0.3678], ["N", "2a", 0.0696, 0.4838, 0.9421], ["N", "2a", 0.022, 0.9731, 0.4746], ["N", "2a", 0.2151, 0.4998, -0.0046], ["N", "2a", 0.1668, -0.0436, 0.5288], ["H", "2a", 0.2023, 0.478, 0.4409], ["H", "2a", 0.1518, 0.949, 0.9735], ["H", "2a", 0.3084, 0.538, 0.9369], ["H", "2a", 0.3188, 0.5036, 0.1874], ["H", "2a", 0.268, -0.066, 0.7221], ["H", "2a", 0.2615, -0.0086, 0.4708], ["S", "2a", 0.4259, 0.0567, 0.2401], ["F", "2a", 0.3371, 0.3667, 0.641], ["F", "2a", 0.4437, 0.6954, 0.3653], ["F", "2a", 0.4249, 0.2109, 0.8194]], "relaxed_in": "r²SCAN+rVV10", "starting_structure": "a measured one from the Crystallography Open Database"}, "values": {"electron_mass_mₑ": 2.2, "electron_masses_by_direction_mₑ": {"along c": 1.1, "along b": 2.6, "along a": 20}, "electron_density_of_states_mass_mₑ": 4.3, "effective_density_of_conduction_states_at_300_K_per_cm3": 2.3e+20, "conduction_bottom_at": "near k = (0.5, 0.38, −0.5)", "distance_to_the_next_conduction_band_eV": 0.0, "hole_mass_mₑ": 4.1, "hole_masses_by_direction_mₑ": {"along c": 1.6, "along b": 11, "along a": "over 50"}, "hole_density_of_states_mass_mₑ": 6.9, "effective_density_of_valence_states_at_300_K_per_cm3": 4.5e+20, "valence_top_at": "Γ", "distance_to_the_next_valence_band_eV": 0.0}, "ground_state": {"method": "r²SCAN+rVV10", "program": "dft", "energy_above_hull_meV_per_atom": 297, "magnetic_order": "none"}, "notes_on_the_results": {"notes": ["Holes, whose edge lies at Γ: 1.59 mₑ along c, 10.6 along b and 470 along a, with a harmonic mean of 4.13. Their density-of-states mass, with all bands and valleys, is 6.88 mₑ. At the edge's own wavevector, the next band lies 0.20 eV lower. Among the states within 0.1 eV of the edge, that vertical distance falls to zero.", "The remaining notes are on the crystal's structure and ground state.", "The crystal's relaxation moved far from the starting structure.", "Its volume ends 7% smaller than in the measured structure from which it began. The calculation leaves out thermal and zero-point expansion."]}, "run_times": {"this_property": ["r²SCAN+rVV10 single point with band energies, 7 runs (50 atoms, 24 k-points): from 10 s (bands at 1 k-point) to 2.1 min (bands at 320 k-points) on 16 vCPUs (AMD EPYC), summing to 8.7 min.", "BoltzTraP2, band interpolation and Boltzmann transport (50 atoms, 6 bands, 574 irreducible k-points): 11 s on 4 vCPUs (AMD EPYC).", "Together these used 2.3 vCPU-hours."]}}